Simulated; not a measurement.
{"formula": "Zn2FeAl3O8", "space_group": "R-3m", "property": "surface energy and band edges", "of": {"face": "(0 1 -1 5)", "terminations": ["half a plane of O, with O at 0.19 Å beneath it as cut", "half a plane of O, with Al at 0.47 Å beneath it as cut"]}, "method": {"name": "r²SCAN+U (U = 2.5 eV on Fe) on a slab, with HSE06 for the band edges that are marked so", "program": "dft"}, "notes": ["The cut leaves half of one plane on each side, and a face that ends in a whole plane can have very different values.", "The cut breaks 9.1 Al–O (1.91 to 1.94 Å), 5.5 Fe–O (2.01 Å) and 5.5 Zn–O (1.95 to 1.98 Å) bonds per nm², for the two new faces together.", "The slab's two sides differ, so its energy and stress are their means, and any pair of numbers is in the order of the terminations.", "With a U, the d or f electrons at a face may have several states, and no other was sought.", "The slab is bare and stoichiometric. A learned potential (PET-OMat) chose its cut and starting positions, from which r²SCAN+U relaxed it, with its middle held.", "The remaining notes are on the crystal's structure and ground state.", "In our tests on oxides, the gap in r²SCAN with a U missed measured ones by 0.5 eV on average, and was about as often too wide as too narrow.", "r²SCAN+U can choose the wrong magnetic order, or give one to a crystal that really has none."], "caution": "Some of these results are doubtful; see the notes after them.", "values": {"mean_surface_energy_J_per_m2": null, "ionisation_energy_eV": null, "electron_affinity_eV": null}, "structure": {"cell": {"a": 5.745, "c": 14.334}, "sites": [["Zn", "6c", 0, 0, 0.3743], ["Fe", "3a", 0, 0, 0], ["Al", "9d", 0.5, 0, 0.5], ["O", "6c", 0, 0, 0.2364], ["O", "18h", 0.1516, 0.8484, 0.0927]], "relaxed_in": "r²SCAN+U (U = 2.5 eV on Fe)", "starting_structure": "a calculated one, made by putting other elements into a structure from the Materials Project or the Crystallography Open Database and relaxing it with the learned potential PET-OMat", "slab": {"atoms": 224, "thickness_A": 19.9, "surface_cell": {"a": 5.74, "b": 19.14, "gamma": 90.0}}}, "ground_state": {"method": "r²SCAN+U", "program": "dft", "energy_above_hull_meV_per_atom": 10, "magnetic_order": "antiferromagnetic"}, "notes_on_the_results": {"notes": ["The slab, or the cell that it's set against, may not have kept the crystal's state of spins and orbitals, since the slab has under a quarter of that cell's gap. So its figures are unreliable, and none is given as a value."], "on_the_method": {"known_error": "None applies, since it gives no value."}}, "run_times": {"this_property": ["The learned potential PET-OMat, first guess at the structure, which DFT may not use (28 atoms): 9 s on 4 vCPUs (Intel Xeon).", "The learned potential PET-OMat, screening and relaxations of candidate slabs, 8 runs: from 9 s (at most 96 atoms) to 9.1 min (at most 200 atoms, 8 faces) on 16 vCPUs, summing to 22 min.", "r²SCAN+U relaxation in a fixed cell, 5 runs (spin-polarised, cell with vacuum): from 53 s (84 atoms, 6 k-points, 5 steps) to 11 min (168 atoms, 9 k-points, 7 steps) on 16 vCPUs (AMD EPYC), summing to 29 min.", "r²SCAN+U relaxation in a fixed cell (224 atoms, 14 k-points, spin-polarised, cell with vacuum, 6 steps): 22 min on 32 vCPUs (AMD EPYC).", "r²SCAN+U single point, 21 runs (spin-polarised): from 9 s (28 atoms, 80 k-points) to 26 min (168 atoms, 40 k-points, cell with vacuum) on 16 vCPUs (AMD EPYC), summing to 1.9 h.", "r²SCAN+U single point (28 atoms, 54 k-points, spin-polarised): 29 s on 4 vCPUs (AMD EPYC).", "r²SCAN+U single point, 3 runs (224 atoms, 30 k-points, spin-polarised, cell with vacuum): 13 to 77 min each on 32 vCPUs, summing to 2.0 h.", "r²SCAN+U single point, 2 runs (28 atoms, spin-polarised): 30 s (48 k-points) and 5.2 min (140 k-points) on 4 vCPUs (AMD EPYC).", "r²SCAN+U single point (28 atoms, 810 k-points, spin-polarised): 12 s on one H100 GPU.", "r²SCAN+U single point (140 atoms, 30 k-points, spin-polarised, cell with vacuum): 19 min on 32 vCPUs (AMD EPYC).", "r²SCAN+U single point (140 atoms, 10 k-points, spin-polarised, cell with vacuum): 3.6 min on 16 vCPUs (AMD EPYC).", "r²SCAN+U single point with band energies, 3 runs (spin-polarised, cell with vacuum): from 3.5 min (140 atoms, 8 k-points, bands at 18 k-points) to 12 min (168 atoms, 9 k-points, bands at 14 k-points) on 16 vCPUs (AMD EPYC), summing to 25 min.", "r²SCAN+U single point with band energies (28 atoms, 32 k-points, bands at 1 k-point, spin-polarised): 18 s on 4 vCPUs (AMD EPYC).", "r²SCAN+U single point with band energies (224 atoms, 30 k-points, bands at 14 k-points, spin-polarised, cell with vacuum): 53 min on 32 vCPUs (Intel Xeon).", "HSE06 single point with band energies (28 atoms, 32 k-points, bands at 2 k-points, spin-polarised): 47 s on 16 vCPUs (AMD EPYC).", "HSE06 single point, 3 runs (spin-polarised, cell with vacuum): from 6.1 min (84 atoms, 6 k-points) to 13 min (112 atoms, 4 k-points) on 16 vCPUs (AMD EPYC), summing to 29 min.", "HSE06 single point (140 atoms, 8 k-points, spin-polarised, cell with vacuum): 35 min on 32 vCPUs (Intel Xeon).", "r²SCAN+U relaxation in a fixed cell, 2 runs (140 atoms, spin-polarised, cell with vacuum): 7.7 min (3 k-points, 7 steps) and 25 min (14 k-points, 6 steps) on 16 vCPUs (AMD EPYC).", "r²SCAN+U relaxation in a fixed cell (140 atoms, 3 k-points, spin-polarised, cell with vacuum, 8 steps): 8 s on one H100 GPU.", "Together these used 201 vCPU-hours and 20 s of an H100.", "These runs were for 8 cuts of its faces together."]}}